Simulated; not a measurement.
{"formula": "AgCuPO4", "space_group": "I-4", "property": "altermagnetism and spin splitting", "method": {"name": "r²SCAN+U (U = 3 eV on Cu)", "program": "dft", "known_error": "Its classing of a given order agreed with a second analysis for all 137 antiferromagnets in our tests, so it is as sure as the calculated order and structure."}, "notes": ["In the calculated order, spins are opposed in half of the Cu–Cu pairs at 4.91 Å and in all at 5.51 Å. The real crystal's pattern can be another.", "The remaining notes are on the crystal's structure and ground state.", "In our tests on ten oxides and oxychlorides of divalent Cu, the gap in r²SCAN with a U missed measured ones by 0.4 eV on average, and was from 1.0 too narrow to 0.4 too wide.", "r²SCAN+U can choose the wrong magnetic order, or give one to a crystal that really has none.", "Where Cu is beyond divalent, the gap and the moments can be false: r²SCAN with a U gave both to LaCuO₃, whose films are paramagnetic metals (Wang et al., arXiv:2504.07369, 2025)."], "caution": "The crystal's structure or ground state is in some doubt; see the notes after the results.", "values": {"is_altermagnet": false, "largest_spin_moment_within_a_sphere_μB": 0.71}, "structure": {"cell": {"a": 5.514, "c": 5.956}, "sites": [["Ag", "2a", 0, 0, 0], ["Cu", "2b", 0, 0, 0.5], ["P", "2c", 0, 0.5, 0.25], ["O", "8g", 0.131, 0.3085, 0.3958]], "relaxed_in": "r²SCAN+U (U = 3 eV on Cu)", "starting_structure": "a calculated one from the Alexandria database"}, "ground_state": {"method": "r²SCAN+U", "program": "dft", "energy_above_hull_meV_per_atom": 36, "magnetic_order": "antiferromagnetic"}, "notes_on_the_results": {"notes": ["It isn't an altermagnet, since a translation takes one spin's atoms to the other's, which makes the two spins' bands the same at every k-point. None of the orders that were searched is one.", "The remaining notes are on the crystal's structure and ground state.", "Another structure of this formula, a measured one (COD 4332531) in space group P2_1/c, lies 31 meV per atom below the crystal."]}}